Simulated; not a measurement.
{"formula": "CaPd3F9", "space_group": "Cc", "property": "orbital make-up of the electronic states", "method": {"name": "r²SCAN, with Löwdin's projections of the states", "program": "our DFT code", "known_error": "In our tests on 61 crystals, our DFT code and VASP agreed within 0.05 eV on a centre and 1 point on a share nine times in ten, but another choice of orbitals often changes a share by 10 to 60% of itself, and typically moves a centre by 0.1 eV, or by 0.3 for an early metal's d and 0.7 for a metal's p."}, "notes": ["Our DFT code projects the states on free atoms' orbitals, made orthogonal by Löwdin's method, and our own script averages over energy, so counts and shares are approximate.", "A shell's centre is the mean energy of the middle 80% of its filled states, over all its element's atoms, and its marks are the means around their 10% and 90% points. Its count includes its share of the bonds, so a formally empty shell has one too.", "What a shell has below the lowest energy that is counted, as in the 2s bands of N, O and F, is left out, so its count can be short.", "Energies are from the valence-band top, and states are counted down to −12 eV. A shell may have gaps between its marks, so its centre is a mean and needn't be a level. Weight in a distant band can pull a mark far out, and the centre too.", "The shares of the highest filled and the lowest empty state are means over any states that are degenerate with them. Those within 0.3 eV can differ, since a flatter band nearby can outweigh that state.", "The rest of the states lies in shells that aren't named, such as most elements' outer s, or in no orbital, as between the atoms. Most metals' empty p shells aren't projected on, so their neighbours' counts and shares take in part of that weight.", "The empty d shell of Ca is projected on for the shares, and not for the counts.", "The d shell of Ca is wide enough to take in part of the neighbours' states, so its weight in the filled states can be too high.", "The remaining notes are on the crystal's structure and ground state.", "r²SCAN can choose the wrong magnetic order, or give one to a crystal that really has none."], "caution": "The crystal's structure or ground state is in some doubt; see the notes after the results.", "structure": {"cell": {"a": 16.417, "b": 4.981, "c": 11.683, "beta": 128.84}, "sites": [["Ca", "4a", 0, 0.1899, 0], ["Pd", "4a", 0.1072, 0.2924, 0.4019], ["Pd", "4a", 0.2497, 0.0762, 0.2641], ["Pd", "4a", 0.3819, 0.2529, 0.1188], ["F", "4a", 0.018, 0.4317, 0.7207], ["F", "4a", 0.08, 0.4317, 0.5409], ["F", "4a", 0.1229, 0.094, 0.2497], ["F", "4a", 0.158, 0.05, 0.0494], ["F", "4a", 0.2498, 0.4564, 0.0197], ["F", "4a", 0.3409, 0.1093, 0.4777], ["F", "4a", 0.3758, 0.0866, 0.2737], ["F", "4a", 0.3915, 0.3848, 0.9704], ["F", "4a", 0.4708, 0.4536, 0.7975]], "relaxed_in": "r²SCAN", "starting_structure": "a calculated one from the Alexandria database"}, "values": {"filled_shells": {"Pd 4d": {"electrons_per_atom": 8.2, "centre_eV": -2.01, "lower_mark_eV": -5.8, "upper_mark_eV": -0.3}, "F 2p": {"electrons_per_atom": 5.6, "centre_eV": -4.08, "lower_mark_eV": -6.1, "upper_mark_eV": -1.7}}, "shares_within_0.3_eV_of_the_valence_band_top_percent": {"Pd 4d": 72, "F 2p": 22, "the rest": 6}, "shares_within_0.3_eV_of_the_conduction_band_bottom_percent": {"Pd 4d": 61, "F 2p": 33, "the rest": 5}, "shares_of_the_highest_filled_state_percent": {"Pd 4d": 64, "F 2p": 31, "the rest": 5}, "shares_of_the_lowest_empty_state_percent": {"Pd 4d": 62, "F 2p": 32, "the rest": 5}}, "ground_state": {"method": "r²SCAN", "program": "our DFT code", "energy_above_hull_meV_per_atom": 98, "magnetic_order": "antiferromagnetic"}, "notes_on_the_results": {"notes": ["The remaining notes are on the crystal's structure and ground state.", "The crystal's relaxation moved far from the starting structure.", "Without a U, the gap in r²SCAN of a compound with moments on an open d shell can be several times too narrow."]}, "run_times": {"this_property": ["Our DFT code, r²SCAN single point with density of states, 2 runs (26 atoms, 7×7×7 k-mesh, 12×12×12 k-mesh for the density of states, spin-polarised): 23 to 25 min each on 16 vCPUs (AMD EPYC).", "Of these, the runs added for the analysis of the shells (methods run: r²SCAN) used 6.2 vCPU-hours.", "Of these, the runs added for the analysis of the band edges (methods run: r²SCAN) used 6.6 vCPU-hours.", "A calculation may also rest on runs that weren't added for it."]}}